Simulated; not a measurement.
{"formula": "ZrRu3Ga2", "space_group": "P-3m1", "property": "Mössbauer parameters", "of": {"nucleus": "99Ru"}, "method": {"name": "r²SCAN", "program": "dft", "known_error": "In our tests its isomer shifts missed 11 measured ones by 0.06 mm/s on average, of a range of 1.9."}, "notes": ["The parameters are for atoms at rest. Velocities are for the γ ray of 89.4 keV. The coupling is eQVzz, for the excited level's tabulated quadrupole moment Q of +231 mb (Stone, IAEA, INDC(NDS)-0833, 2021). A site's number counts its element's sites in the structure's order.", "The isomer shift is against Ru metal, from the density at the nucleus by a straight line that is fitted to the measured shifts of 11 sites. Four of those are complex ions, which we calculated in salts of our own choice. We haven't compared this nucleus's calculated couplings with measured ones."], "values": {"sites": {"Ru1": {"isomer_shift_mm_per_s": -0.48, "quadrupole_coupling_mm_per_s": 0.43, "Vzz_1e21_V_per_m2": 5.61, "asymmetry": 0, "Vzz_axis": "along c (towards a neighbouring Zr)"}, "Ru2": {"isomer_shift_mm_per_s": -0.49, "quadrupole_coupling_mm_per_s": 0.22, "Vzz_1e21_V_per_m2": 2.85, "asymmetry": 0, "Vzz_axis": "along c (towards a neighbouring Ga)"}}, "mean_isomer_shift_mm_per_s": -0.48}, "structure": {"cell": {"a": 4.395, "c": 5.274}, "sites": [["Zr", "1a", 0, 0, 0], ["Ru", "1b", 0, 0, 0.5], ["Ru", "2d", "1/3", "2/3", 0.1916], ["Ga", "2d", "1/3", "2/3", 0.6834]], "relaxed_in": "r²SCAN", "starting_structure": "a guess, made by putting other elements into another crystal's structure, and relaxing or resizing it with learned potentials"}, "ground_state": {"method": "r²SCAN", "program": "dft", "energy_above_hull_meV_per_atom": 0, "magnetic_order": "none"}, "notes_on_the_results": {"notes": ["By Löwdin's projections, Ru1's d orbitals hold 7.43 electrons, and dxy + dx²−y² − (dxz + dyz)/2 − dz² is −0.08, with z along the axis of Vzz; Ru2's d orbitals hold 7.50 electrons, and dxy + dx²−y² − (dxz + dyz)/2 − dz² is +0.06, with z along the axis of Vzz. These counts move charge from anions to cations, so they compare only between sites with like neighbours, and to about 0.03 electron. A positive imbalance makes Vzz more positive, but uneven p orbitals, which aren't counted, often outweigh it."]}, "run_times": {"this_property": ["r²SCAN single point with electric field gradients (6 atoms, 5,808 k-points): 15 s on 16 vCPUs (AMD EPYC).", "r²SCAN single point with electric field gradients (6 atoms, 2,304 k-points): 22 s on 4 vCPUs (AMD EPYC).", "r²SCAN single point (6 atoms, 1,152 k-points): 17 s on 4 vCPUs (AMD EPYC).", "Together these used 6.6 vCPU-minutes."]}}